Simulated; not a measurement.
{"formula": "Ba3In2P4", "space_group": "C2/c", "property": "point defect", "of": {"defect": "In on P's site", "site": ["P", "8f", 0.1162, 0.3253, 0.027]}, "method": {"name": "r²SCAN+rVV10 supercell at one k-point, searched from several starting structures in PBEsol, corrected for its size, and set against HSE06's band edges", "program": "VASP 6.6.1, with our DFT code for the band edges and the permittivity, and pydefect 0.10.1 for the correction"}, "notes": ["Charges from +4 to −2 were calculated, in a supercell of 54 atoms whose images lie 10.9 Å apart. There, at one mean-value k-point, away from Γ, VASP relaxed 26 defect structures with PBEsol, and then, with r²SCAN+rVV10, the best at each charge that the defect held. A relaxation stops, often at its first step in the second functional, once it is predicted to gain under 4 meV more in the first or 8 meV in the second, and that gain is counted. One that runs out of steps may have up to 50 meV left. The size correction (after Kumagai and Oba) uses a static permittivity of 16 to 21 by axis. Of two sites it is on the one that is lowest at a charge of −2, by 0.52 eV in PBEsol. Its other charges were started only there, and on another site its levels may differ.", "The remaining notes are on the crystal's structure and ground state.", "The gap in r²SCAN+rVV10 is typically 20 to 30% too narrow, by our tests."], "caution": "The crystal's structure or ground state is in some doubt; see the notes after the results.", "structure": {"cell": {"a": 14.012, "b": 10.871, "c": 7.07, "beta": 90.14}, "sites": [["Ba", "4e", 0, 0.0989, 0.25], ["Ba", "8f", 0.1225, 0.3705, 0.5438], ["In", "8f", 0.2037, 0.1224, 0.9158], ["P", "8f", 0.1162, 0.3253, 0.027], ["P", "8f", 0.1581, 0.0854, 0.568]], "relaxed_in": "r²SCAN+rVV10", "starting_structure": "a calculated one from the Materials Project"}, "values": {"host_band_gap_eV": 1.82, "stable_charges": [4, 2, 1, 0, -1, -2], "further_charges_may_be_stable": true, "transition_levels": [{"charges": "+4/+2", "above_valence_band_eV": 0.07, "below_conduction_band_eV": 1.75}, {"charges": "+2/+1", "above_valence_band_eV": 0.13, "below_conduction_band_eV": 1.69}, {"charges": "+1/0", "above_valence_band_eV": 0.46, "below_conduction_band_eV": 1.36}, {"charges": "0/-1", "above_valence_band_eV": 0.79, "below_conduction_band_eV": 1.03}, {"charges": "-1/-2", "above_valence_band_eV": 1.57, "below_conduction_band_eV": 0.25}], "formation_energy_with_fermi_level_at_valence_band_top_eV": {"+4": 1.39, "+3": 1.65, "+2": 1.53, "+1": 1.66, "0": 2.12, "-1": 2.91, "-2": 4.47}, "formation_energy_with_fermi_level_in_mid_gap_eV": 2.0, "growth_for_these_energies": {"favours_the_defect": "most", "chemical_potentials_from_elements_at_0_K_eV": {"In": -0.2, "P": -0.75}, "in_equilibrium_with": ["solid BaInP from Alexandria"]}, "opposite_growth": {"chemical_potentials_from_elements_at_0_K_eV": {"In": -0.47, "P": -0.42}, "in_equilibrium_with": ["solid BaP₂ from the Materials Project"], "adds_to_formation_energy_eV": 0.59}, "unpaired_electrons": {"+4": 0, "+2": null, "+1": null, "0": null, "-1": 1, "-2": 0}, "capture_of_a_carrier": {"charge_before": 0, "captures": "electron", "zero_phonon_line_eV": 1.03, "relaxation_energy_eV": 0.28, "mean_phonon_energy_meV": 21, "huang_rhys_factor": 13.2, "classical_barrier_to_nonradiative_capture_eV": 0.51, "emission_peak_if_radiative_eV": 0.75, "emission_width_at_300_K_eV": 0.29}}, "ground_state": {"method": "r²SCAN+rVV10", "program": "our DFT code", "energy_above_hull_meV_per_atom": 0, "magnetic_order": "none"}, "notes_on_the_results": {"notes": ["Aligned by the mean electrostatic potential, HSE06's valence-band top lies 0.22 eV below r²SCAN+rVV10's, and its conduction-band bottom 0.18 eV above r²SCAN+rVV10's, whose gap is 1.42 eV with the supercell's settings. Unless it is said below, a deep level stays put while those edges move, so its depth changes by that edge's shift.", "The level (+4/+2) takes more than one electron at once (negative U), and there the charge +3 lies 0.19 eV higher.", "At a charge of −2, it has 2 In at 2.79 Å and 5 Ba at 3.27 to 3.66 Å, where P had 2 In at 2.62 to 2.64 Å and 5 Ba at 3.31 to 3.69 Å, and lies 0.3 Å off the site. At a charge of −1, with one unpaired electron and 49% of the atoms' spin on one In, it has 2 In at 2.82 Å and 5 Ba at 3.35 to 3.71 Å, where P had 2 In at 2.62 to 2.64 Å and 5 Ba at 3.31 to 3.69 Å. At a charge of 0, with two unpaired electrons and 39% of the atoms' spin on one In, it has 2 In at 2.82 to 2.90 Å and 5 Ba at 3.40 to 3.88 Å, where P had 2 In at 2.62 to 2.64 Å and 5 Ba at 3.31 to 3.69 Å. At a charge of +1, with one unpaired electron and 38% of the atoms' spin on one In, it has 2 In at 2.89 to 2.92 Å and 4 Ba at 3.44 to 3.56 Å, where P had 2 In at 2.62 to 2.64 Å and 5 Ba at 3.31 to 3.69 Å (of which 1 Ba is now 4.29 Å away), and lies 0.4 Å off the site. At a charge of +2, with two unpaired electrons and 33% of the atoms' spin on one In, it has 2 In at 2.92 Å and 5 Ba at 3.47 to 3.96 Å, where P had 2 In at 2.62 to 2.64 Å and 5 Ba at 3.31 to 3.69 Å.", "At a charge of 0 the defect can capture an electron from the conduction-band bottom, which frees 1.03 eV. The atoms then move, by 4.2 amu^½ Å in mass-weighted distance, and give 0.28 eV to phonons, so the emission peaks at 0.75 eV. Of that relaxation, 0.10 eV is the correction for the cell's size, mostly for the ions' polarisation beyond it. The motion and its forces are only those within the cell. By the forces that set off that motion, the phonons' mean energy is 21 meV, and so the Huang–Rhys factor is 13. That makes the band 0.18 eV wide at half its height in the cold, and 0.29 eV at 300 K. The two states' parabolas cross 0.51 eV up, which is the classical barrier to capture without light. Any error in HSE06's gap passes into these energies. Stiff modes rule the phonons' mean energy, so the Huang–Rhys factor is a lower bound. In our tests in GaN, this method's emission peaks were 0.15 to 0.9 eV too low.", "The spin isn't settled, since with no unpaired electrons the charge of +2 lies only about 0.02 eV higher than with two; and with three unpaired electrons the charge of +1 lies only about 0.01 eV higher than with one; and with no unpaired electrons the charge of 0 lies only about 0.08 eV higher than with two. That near the valence-band top, and at so high a charge, (+4/+2) and (+2/+1) may not lie in the gap at all, given the error of the correction for the cell's size. That near the conduction-band bottom, and at so high a charge, (−1/−2) may not lie in the gap at all, given the error of the correction for the cell's size.", "The size correction reaches 1.6 eV, so the energy at a charge of +4 is less sure. The level (+4/+2) lies inside r²SCAN's own valence band, and would leave the gap if it moved with that edge to HSE06's. The level (+2/+1) lies inside r²SCAN's own valence band, and would leave the gap if it moved with that edge to HSE06's. Its structure at a charge of +4 isn't described here, and may differ by bonds that are broken or made. No charge more positive than +4 was calculated, though it may reach one, so a level may be missing, and the formation energy too high. Each charge's spin was chosen at a k-point that splits degenerate levels, and in PBEsol unless another came close there, so a higher one may be the true one. Only the nearest neighbours are listed, so longer bonds may be left out.", "The remaining notes are on the crystal's structure and ground state.", "Learned potentials relaxed some other structures of this formula and put them higher, and DFT didn't calculate them, so one may still be lower."], "on_the_method": {"known_error": "This sort of defect wasn't checked systematically, but donors' levels deeper than 0.1 eV were 0.4 eV from measured ones on average, and anion vacancies' 0.6 eV; formation energies were 0.5 eV off for Schottky and Frenkel pairs, nearly all in halides, and a like calculation of neutral oxygen vacancies was 0.8 eV off."}}, "run_times": {"this_property": ["Our DFT code, r²SCAN single point (18 atoms, 24 k-points): 9 s on 4 vCPUs (AMD EPYC).", "Our DFT code, r²SCAN single point (18 atoms, 90 k-points): 9 s on 16 vCPUs (AMD EPYC).", "Our DFT code, r²SCAN single point with band energies, 3 runs (18 atoms, 24 k-points): from 9 s (bands at 15 k-points) to 17 s (bands at 58 k-points) on 16 vCPUs (AMD EPYC), summing to 36 s.", "Our DFT code, HSE06 single point with band energies (18 atoms, 30 k-points, bands at 3 k-points): 4.6 min on 32 vCPUs (AMD EPYC).", "Our DFT code, r²SCAN single point with band energies (18 atoms, 36 k-points, bands at 4 k-points): 23 s on 4 vCPUs (AMD EPYC).", "Our DFT code, r²SCAN DFPT Γ-point phonons, permittivity and Born charges with their ground state (18 atoms, 30 k-points, further k-points of its own for the field's response): 2.4 min on 16 vCPUs (AMD EPYC).", "pydefect, finite-size charge corrections, 38 runs: 2 to 4 s each on 4 vCPUs, summing to 91 s.", "Its runs, timed or not, include those on the perfect crystal, and any on an element, but not those behind its hull of competing phases."]}}